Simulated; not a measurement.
{"formula": "La6Bi2AsSe3", "space_group": "C2/m", "property": "plasma frequency and Fermi velocity", "method": {"name": "r²SCAN+rVV10", "program": "The DFT code and BoltzTraP2 26.3.1", "known_error": "In our tests on 28 metals, its plasma frequencies missed the measured ones by 13% in the median and were mostly too high, most of all in the magnets Fe and FeSn, at 1.7 and 2.6 times the measured."}, "notes": ["BoltzTraP2 interpolated the bands from 4057 irreducible k-points. The sums over the Fermi surface are at 300 K, without spin–orbit coupling. The plasma frequency is Drude's, unscreened. All electrons are taken to have one mean free path λ, which isn't calculated. Correlations that make electrons heavier are left out."], "values": {"plasma_frequency_eV": 2.89, "rms_fermi_velocity_1e5_m_per_s": 4.9, "resistivity_times_mean_free_path_1e-16_ohm_m2": 30.4, "lowest_plasma_frequency_eV": 2.53, "highest_plasma_frequency_eV": 3.27, "resistivity_times_mean_free_path_along_best_axis_1e-16_ohm_m2": 24.8, "resistivity_times_mean_free_path_along_worst_axis_1e-16_ohm_m2": 37.2}, "structure": {"cell": {"a": 19.321, "b": 4.445, "c": 8.89, "beta": 102.75}, "sites": [["La", "4i", 0.1619, 0, 0.5942], ["La", "4i", 0.1625, 0, 0.0708], ["La", "4i", 0.4961, 0, 0.2378], ["Bi", "4i", 0.3333, 0, 0.665], ["As", "2a", 0, 0, 0], ["Se", "2c", 0, 0, 0.5], ["Se", "4i", 0.3313, 0, 0.1644]], "relaxed_in": "r²SCAN+rVV10", "starting_structure": "a calculated one from the Alexandria database"}, "ground_state": {"method": "r²SCAN+rVV10", "program": "dft", "energy_above_hull_meV_per_atom": 33, "magnetic_order": "none"}, "notes_on_the_results": {"notes": ["The plasma frequency is 3.27 eV at 11° from a, 2.81 along b and 2.53 at 11° from the normal to the ab plane, with a root mean square of 2.89. On their own k-mesh, these sums have 0.41 states per eV and atom at the Fermi level.", "The resistivity times λ is 24.8 × 10⁻¹⁶ Ω m² at 13° from a, 31.8 along b and 37.2 at 13° from the normal to the ab plane, with a harmonic mean of 30.4."]}, "run_times": {"this_property": ["r²SCAN+rVV10 single point with band energies, 11 runs (12 atoms, 144 k-points): from 24 s (bands at 69 k-points) to 1.7 min (bands at 1,352 k-points) on 16 vCPUs (AMD EPYC), summing to 11 min.", "BoltzTraP2, band interpolation and Boltzmann transport, 4 runs (12 atoms, 5 bands): from 2 s (69 irreducible k-points) to 6 s (1,171 irreducible k-points) on 4 vCPUs (Intel Xeon), summing to 13 s.", "BoltzTraP2, band interpolation and Boltzmann transport (12 atoms, 5 bands, 4,057 irreducible k-points): 34 s on 32 vCPUs (AMD EPYC).", "Together these used 3.3 vCPU-hours."]}}